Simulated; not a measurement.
{"formula": "LaPtGe3", "space_group": "P2/m", "property": "orbital make-up of the electronic states", "method": {"name": "r²SCAN, with Löwdin's projections of the states", "program": "our DFT code", "known_error": "In our tests on 61 crystals, our DFT code and VASP agreed within 0.05 eV on a centre and 1 point on a share nine times in ten, but another choice of orbitals often changes a share by 10 to 60% of itself, and typically moves a centre by 0.1 eV, or by 0.3 for an early metal's d and 0.7 for a metal's p."}, "notes": ["Our DFT code projects the states on free atoms' orbitals, made orthogonal by Löwdin's method, and our own script averages over energy, so counts and shares are approximate.", "A shell's centre is the mean energy of the middle 80% of its filled states, over all its element's atoms, and its marks are the means around their 10% and 90% points. Its count includes its share of the bonds, so a formally empty shell has one too.", "Energies are from the Fermi level, and states are counted down to −12 eV, or −17 for La 5d, Ge 4s and Ge 4p. A shell may have gaps between its marks, so its centre is a mean and needn't be a level. Weight in a distant band can pull a mark far out, and the centre too.", "Densities of states are of both spins, and are converged to about 5%, except beside narrow peaks and in dips. Those at the Fermi level are averaged over about 0.1 eV, so beside a steep edge they take in its tail.", "The rest of the states lies in shells that aren't named, such as most elements' outer s, or in no orbital, as between the atoms. Most metals' empty p shells aren't projected on, so their neighbours' counts and shares take in part of that weight.", "The d shell of La is wide enough to take in part of the neighbours' states, so its weight in the filled states and at the Fermi level can be too high.", "The f shell of La is empty in the free atom, so its count is mixed in from other states, and its weight in the filled states and at the Fermi level depends much on the projection.", "These states are calculated without spin–orbit coupling, which would split Pt 5d."], "caution": "The crystal's structure or ground state is in some doubt; see the notes after the results.", "values": {"filled_shells": {"La 5d": {"electrons_per_atom": 2.2, "centre_eV": -2.69, "lower_mark_eV": -8.4, "upper_mark_eV": -0.4}, "La 4f": {"electrons_per_atom": 0.2, "centre_eV": -1.98, "lower_mark_eV": -5.8, "upper_mark_eV": -0.3}, "Pt 5d": {"electrons_per_atom": 8.9, "centre_eV": -4.07, "lower_mark_eV": -5.9, "upper_mark_eV": -2.0}, "Ge 4s": {"electrons_per_atom": 1.4, "centre_eV": -8.82, "lower_mark_eV": -11.2, "upper_mark_eV": -3.3}, "Ge 4p": {"electrons_per_atom": 2.7, "centre_eV": -3.41, "lower_mark_eV": -7.8, "upper_mark_eV": -0.9}}, "states_at_the_fermi_level_per_eV_per_atom": 0.29, "mean_states_per_eV_per_atom_in_ranges_from_the_fermi_level": {"−1.5 to 0 eV": 0.47, "−0.3 to 0 eV": 0.33, "0 to 0.3 eV": 0.27, "0 to 1.5 eV": 0.31}, "shares_at_the_fermi_level_percent": {"Ge 4p": 41, "La 5d": 30, "Pt 5d": 12, "Ge 4s": 7, "La 4f": 5, "the rest": 4}, "states_at_the_fermi_level_per_eV_per_atom_of_its_element": {"La 5d": 0.45, "La 4f": 0.074, "Pt 5d": 0.18, "Ge 4s": 0.033, "Ge 4p": 0.2}}, "structure": {"cell": {"a": 4.351, "b": 4.301, "c": 11.436, "beta": 100.71}, "sites": [["La", "2m", 0.1699, 0, 0.3347], ["Pt", "2n", 0.4161, 0.5, 0.7787], ["Ge", "2m", 0.3721, 0, 0.8935], ["Ge", "2n", 0.0428, 0.5, 0.1091], ["Ge", "2n", 0.2782, 0.5, 0.5594]], "relaxed_in": "r²SCAN", "starting_structure": "a calculated one from the Alexandria database"}, "ground_state": {"method": "r²SCAN", "program": "our DFT code", "energy_above_hull_meV_per_atom": 54, "magnetic_order": "none"}, "notes_on_the_results": {"notes": ["Within 1.5 eV of the Fermi level the density of states, per eV and atom and averaged over about 0.1 eV, is highest (0.69) at the lower end of that range. Within 1.5 eV of the Fermi level it is lowest (0.21) at +0.85 eV.", "The remaining notes are on the crystal's structure and ground state.", "Another structure of this formula, one built by analogy with a form of LaNiGe₃, in space group I4mm, lies 43 meV per atom below the crystal."]}, "run_times": {"this_property": ["Our DFT code, r²SCAN single point with density of states (10 atoms, 256 k-points, 1,350-point k-mesh for the density of states): 30 s on 16 vCPUs (AMD EPYC)."]}}